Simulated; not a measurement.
{"formula": "Mg3Pt2Al", "space_group": "Fd-3m", "property": "shifts of the vibrations at Γ with pressure", "method": {"name": "harmonic modes at Γ, from force constants by perturbation theory in r²SCAN, in cells with 2% less and more volume, with the shape and atoms relaxed", "program": "The DFT code, with our own scripts for the modes and their slopes", "known_error": "In our only test on a metal, Sb, the slope was nearly twice the measured one, while in 14 insulators without moments, half of 62 measured slopes, all under 10 cm⁻¹ per GPa, were met within 0.4."}, "notes": ["A Grüneisen parameter is −d ln ν/d ln V, and a slope is that times the frequency over the bulk modulus, both at zero pressure and 0 K.", "In our tests, two codes' Grüneisen parameters differed by up to 0.15 for lines above 170 cm⁻¹, and mostly by up to 0.4 for those from 90 to 150, and none under 90 was compared. For a line near 90 cm⁻¹ that pressure softens fast, they were −5.9 and −4.4.", "In our tests on 20 non-magnetic metals in r²SCAN, 1.5 times the k-points along each axis changed the highest line's Grüneisen parameter by 3% or less in 18, and by 10 and 14% in the other two.", "The k-points can move a metal's low modes far: in our tests a denser mesh raised one by half in one metal, and made a large imaginary one real in another.", "The values leave out spin–orbit coupling."], "caution": "Some of these results are doubtful; see the notes after them.", "structure": {"origin_choice": 2, "cell": {"a": 11.81}, "sites": [["Mg", "48f", 0.4271, 0.125, 0.125], ["Pt", "32e", 0.2154, 0.2154, 0.2154], ["Al", "16c", 0, 0, 0]], "relaxed_in": "r²SCAN", "starting_structure": "a measured one from the Crystallography Open Database"}, "values": {"highest_mode_slope_cm-1_per_GPa": 5.9, "highest_mode_gruneisen_parameter": 1.85, "least_gruneisen_parameter_of_modes_from_50_cm-1": 0.6, "modes": [{"frequency_cm-1": 84, "symmetry": "T2g", "allowed_in": "Raman", "gruneisen_parameter": 1.5, "slope_cm-1_per_GPa": 1.2, "kinetic_energy_and_motion": "Pt 97%"}, {"frequency_cm-1": 88, "symmetry": "T1u", "allowed_in": "infrared", "gruneisen_parameter": 1.9, "slope_cm-1_per_GPa": 1.6, "kinetic_energy_and_motion": "Pt 96%"}, {"frequency_cm-1": 89, "symmetry": "T1g", "allowed_in": "neither Raman nor infrared", "gruneisen_parameter": 1.9, "slope_cm-1_per_GPa": 1.5, "kinetic_energy_and_motion": "Pt 98%"}, {"frequency_cm-1": 91, "symmetry": "Eg", "allowed_in": "Raman", "gruneisen_parameter": 2.5, "slope_cm-1_per_GPa": 2.0, "kinetic_energy_and_motion": "Pt 97%"}, {"frequency_cm-1": 95, "symmetry": "T2u", "allowed_in": "neither Raman nor infrared", "gruneisen_parameter": 1.2, "slope_cm-1_per_GPa": 1.1, "kinetic_energy_and_motion": "Pt 98%"}, {"frequency_cm-1": 109, "symmetry": "A2u", "allowed_in": "neither Raman nor infrared", "gruneisen_parameter": 2.2, "slope_cm-1_per_GPa": 2.2, "kinetic_energy_and_motion": "Pt 96%"}, {"frequency_cm-1": 111, "symmetry": "Eu", "allowed_in": "neither Raman nor infrared", "gruneisen_parameter": 1.2, "slope_cm-1_per_GPa": 1.2, "kinetic_energy_and_motion": "Pt 97%"}, {"frequency_cm-1": 116, "symmetry": "T2g", "allowed_in": "Raman", "gruneisen_parameter": 1.9, "slope_cm-1_per_GPa": 2.1, "kinetic_energy_and_motion": "Pt 100%"}, {"frequency_cm-1": 120, "symmetry": "A1g", "allowed_in": "Raman", "gruneisen_parameter": 2.3, "slope_cm-1_per_GPa": 2.6, "kinetic_energy_and_motion": "Pt 100%"}, {"frequency_cm-1": 156, "symmetry": "T1g", "allowed_in": "neither Raman nor infrared", "gruneisen_parameter": 0.6, "slope_cm-1_per_GPa": 0.8, "kinetic_energy_and_motion": "Mg 100%"}, {"frequency_cm-1": 159, "symmetry": "T1u", "allowed_in": "infrared", "gruneisen_parameter": 1.3, "slope_cm-1_per_GPa": 1.9, "kinetic_energy_and_motion": "Mg 79%, Pt 16%"}, {"frequency_cm-1": 161, "symmetry": "Eu", "allowed_in": "neither Raman nor infrared", "gruneisen_parameter": 1.6, "slope_cm-1_per_GPa": 2.3, "kinetic_energy_and_motion": "Mg 78%, Al 19%"}, {"frequency_cm-1": 190, "symmetry": "Eg", "allowed_in": "Raman", "gruneisen_parameter": 1.26, "slope_cm-1_per_GPa": 2.2, "kinetic_energy_and_motion": "Mg 97%"}, {"frequency_cm-1": 194, "symmetry": "T1u", "allowed_in": "infrared", "gruneisen_parameter": 1.73, "slope_cm-1_per_GPa": 3.1, "kinetic_energy_and_motion": "Mg 78%, Al 22%"}, {"frequency_cm-1": 202, "symmetry": "T2g", "allowed_in": "Raman", "gruneisen_parameter": 1.56, "slope_cm-1_per_GPa": 2.9, "kinetic_energy_and_motion": "Mg 99%"}, {"frequency_cm-1": 218, "symmetry": "T2u", "allowed_in": "neither Raman nor infrared", "gruneisen_parameter": 1.68, "slope_cm-1_per_GPa": 3.4, "kinetic_energy_and_motion": "Mg 54%, Al 46%"}, {"frequency_cm-1": 236, "symmetry": "T2g", "allowed_in": "Raman", "gruneisen_parameter": 1.17, "slope_cm-1_per_GPa": 2.5, "kinetic_energy_and_motion": "Mg 100%"}, {"frequency_cm-1": 240, "symmetry": "A1g", "allowed_in": "Raman", "gruneisen_parameter": 1.74, "slope_cm-1_per_GPa": 3.8, "kinetic_energy_and_motion": "Mg 100%"}, {"frequency_cm-1": 240, "symmetry": "A2u", "allowed_in": "neither Raman nor infrared", "gruneisen_parameter": 1.88, "slope_cm-1_per_GPa": 4.2, "kinetic_energy_and_motion": "Mg 85%"}, {"frequency_cm-1": 251, "symmetry": "T2u", "allowed_in": "neither Raman nor infrared", "gruneisen_parameter": 1.16, "slope_cm-1_per_GPa": 2.7, "kinetic_energy_and_motion": "Mg 67%, Al 32%"}, {"frequency_cm-1": 267, "symmetry": "T1u", "allowed_in": "infrared", "gruneisen_parameter": 1.89, "slope_cm-1_per_GPa": 4.6, "kinetic_energy_and_motion": "Mg 60%, Al 37%"}, {"frequency_cm-1": 280, "symmetry": "Eu", "allowed_in": "neither Raman nor infrared", "gruneisen_parameter": 1.29, "slope_cm-1_per_GPa": 3.3, "kinetic_energy_and_motion": "Al 78%, Mg 21%"}, {"frequency_cm-1": 281, "symmetry": "T1g", "allowed_in": "neither Raman nor infrared", "gruneisen_parameter": 2.02, "slope_cm-1_per_GPa": 5.2, "kinetic_energy_and_motion": "Mg 99%"}, {"frequency_cm-1": 315, "symmetry": "T1u", "allowed_in": "infrared", "gruneisen_parameter": 2.25, "slope_cm-1_per_GPa": 6.5, "kinetic_energy_and_motion": "Al 94%"}, {"frequency_cm-1": 326, "symmetry": "T2g", "allowed_in": "Raman", "gruneisen_parameter": 1.81, "slope_cm-1_per_GPa": 5.4, "kinetic_energy_and_motion": "Mg 98%"}, {"frequency_cm-1": 327, "symmetry": "T1u", "allowed_in": "infrared", "gruneisen_parameter": 1.55, "slope_cm-1_per_GPa": 4.7, "kinetic_energy_and_motion": "Mg 65%, Al 34%"}, {"frequency_cm-1": 330, "symmetry": "T2u", "allowed_in": "neither Raman nor infrared", "gruneisen_parameter": 1.56, "slope_cm-1_per_GPa": 4.7, "kinetic_energy_and_motion": "Mg 78%, Al 21%"}, {"frequency_cm-1": 349, "symmetry": "A2u", "allowed_in": "neither Raman nor infrared", "gruneisen_parameter": 1.85, "slope_cm-1_per_GPa": 5.9, "kinetic_energy_and_motion": "Al 84%"}], "bulk_modulus_GPa": 109}, "ground_state": {"method": "r²SCAN", "program": "dft", "energy_above_hull_meV_per_atom": 0, "magnetic_order": "none"}, "notes_on_the_results": {"notes": ["If it's really a metal, free electrons largely hide the infrared lines.", "A separate calculation of its harmonic spectrum, by frozen waves, found no imaginary mode at its own wavevectors."]}, "run_times": {"this_property": ["r²SCAN relaxation in a fixed cell, 3 runs (24 atoms, 6×6×6 k-mesh): from 12 s (3 steps) to 23 s (4 steps) on 16 vCPUs (AMD EPYC), summing to 56 s.", "r²SCAN DFPT Γ-point phonons with their ground state, 3 runs (24 atoms, 6×6×6 k-mesh): 24 to 27 min each on 16 vCPUs (AMD EPYC), summing to 75 min.", "Together these used 20 vCPU-hours."]}}